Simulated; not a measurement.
{"formula": "BaLuFe4O7", "space_group": "P2_1", "property": "dielectric response", "method": {"name": "r²SCAN+U (U = 2.5 eV on Fe) finite displacements for the vibrations and the Born charges, by forces and Berry phases, and HSE06 perturbation theory for the electronic permittivity, at 0 K, in its magnetic order", "program": "dft", "known_error": "In our tests of this method on magnetic insulators in which HSE06 gave a value, most of them with a U, the electronic permittivity was typically 5% from the measured one (12 crystals, whose mean errors reached 10%), and the static one typically 7% (15, many measured at room temperature, whose mean errors reached 21%)."}, "notes": ["Perturbation theory here doesn't take r²SCAN with spin, so the electronic permittivity is HSE06's, on the same structure.", "The indices and the reflectance, at normal incidence, hold well below the gap and above the vibrations, and the polarisability is by Clausius and Mossotti's relation. A single permittivity is a mean over directions, and the single index and the reflectance follow from the mean electronic permittivity. The principal indices are listed lowest first, and the birefringence is their spread.", "Tensors have x along a and y in the plane of a and b, and a Born tensor is that of the atom at its site's listed position, with a row for each direction of the field. An element's sites are numbered in the structure's order.", "The listed frequencies are harmonic, at Γ and transverse, with each degenerate set given once. Stability away from Γ wasn't calculated.", "The static permittivity is for a cell that keeps its shape, so it leaves out any part from a piezoelectric strain.", "The remaining notes are on the crystal's structure and ground state.", "In our tests on oxides, the gap in r²SCAN with a U missed measured ones by 0.5 eV on average, and was about as often too wide as too narrow.", "r²SCAN+U can choose the wrong magnetic order, or give one to a crystal that really has none.", "With a U, an order of the d orbitals can distort a crystal far more than it really does."], "caution": "The crystal's structure or ground state is in some doubt; see the notes after the results.", "structure": {"cell": {"a": 6.248, "b": 9.087, "c": 6.257, "beta": 90.95}, "sites": [["Ba", "2a", 0.2313, 0, 0.2643], ["Lu", "2a", 0.2455, 0.7475, 0.7504], ["Fe", "2a", 0.0081, 0.1267, 0.7673], ["Fe", "2a", 0.2478, 0.3734, 0.4973], ["Fe", "2a", 0.2835, 0.3696, 0.9739], ["Fe", "2a", 0.4957, 0.1285, 0.7349], ["O", "2a", 0.0294, 0.7577, 0.4629], ["O", "2a", 0.0419, 0.2241, 0.0353], ["O", "2a", 0.2203, 0.5062, 0.742], ["O", "2a", 0.2377, 0.5046, 0.234], ["O", "2a", 0.2432, 0.9975, 0.7221], ["O", "2a", 0.438, 0.7784, 0.0482], ["O", "2a", 0.4641, 0.2243, 0.4385]], "relaxed_in": "r²SCAN+U (U = 2.5 eV on Fe)", "starting_structure": "a calculated one from the Materials Project"}, "values": {"static_permittivity": 15.5, "electronic_permittivity": 4.45, "ionic_permittivity": 11.1, "refractive_index": 2.11, "principal_refractive_indices": [2.081, 2.111, 2.134], "birefringence": 0.053, "reflectance_below_the_gap": 0.127, "electronic_polarisability_Å3_per_formula_unit": 22.7, "static_permittivity_tensor": [[15.2, 0, -1.0], [0, 14.0, 0], [-1.0, 0, 17.4]], "electronic_permittivity_tensor": [[4.45, 0, 0.11], [0, 4.46, 0], [0.11, 0, 4.43]], "born_charges_e": [{"site": "Ba", "mean": 2.75, "tensor": [[2.74, -0.09, -0.08], [0.07, 2.88, 0.14], [0.18, 0.04, 2.62]]}, {"site": "Lu", "mean": 4.2, "tensor": [[4.11, 0.15, 0.2], [0.24, 4.11, -0.07], [-0.08, 0.15, 4.38]]}, {"site": "Fe1", "mean": 2.89, "tensor": [[3.12, 0.26, 0.06], [0.41, 2.98, 0.1], [0.21, 0.15, 2.57]]}, {"site": "Fe2", "mean": 2.23, "tensor": [[2.0, -0.15, -0.23], [-0.23, 2.35, 0.02], [-0.1, -0.11, 2.34]]}, {"site": "Fe3", "mean": 1.95, "tensor": [[1.89, -0.55, -0.23], [-0.17, 1.72, -0.31], [-0.04, -0.6, 2.23]]}, {"site": "Fe4", "mean": 2.19, "tensor": [[2.26, -0.18, 0.1], [-0.01, 2.22, -0.05], [-0.11, -0.03, 2.09]]}, {"site": "O1", "mean": -2.36, "tensor": [[-2.23, 0.09, -0.42], [0.04, -2.12, -0.42], [-0.65, -0.48, -2.73]]}, {"site": "O2", "mean": -2.14, "tensor": [[-2.08, 0.06, 0.33], [-0.22, -1.86, -0.11], [0.42, -0.12, -2.48]]}, {"site": "O3", "mean": -2.27, "tensor": [[-1.66, -0.15, 0.05], [-0.02, -2.86, 0.06], [0.09, 0.05, -2.3]]}, {"site": "O4", "mean": -2.41, "tensor": [[-2.5, 0.19, -0.13], [0.46, -2.47, -0.08], [0.02, 0.13, -2.25]]}, {"site": "O5", "mean": -2.3, "tensor": [[-2.45, 0.17, 0.03], [0.18, -2.88, -0.06], [0.26, -0.08, -1.59]]}, {"site": "O6", "mean": -2.29, "tensor": [[-2.59, -0.51, -0.22], [0.03, -1.87, 0.05], [-0.65, -0.07, -2.42]]}, {"site": "O7", "mean": -2.43, "tensor": [[-2.63, 0.24, 0.55], [0.27, -2.21, 0], [0.47, 0.3, -2.45]]}], "infrared_active_frequencies_cm-1": [61, 64, 67, 71, 74, 80, 81, 92, 94, 97, 99, 100, 107, 111, 113, 116, 119, 124, 141, 149, 152, 160, 169, 176, 177, 178, 183, 186, 197, 202, 202, 210, 223, 227, 235, 244, 246, 254, 257, 262, 265, 283, 288, 304, 345, 358, 360, 372, 387, 402, 408, 416, 417, 433, 449, 468, 473, 489, 499, 499, 504, 511, 514, 521, 523, 528, 537, 547, 548, 564, 587, 594, 612, 632, 640], "permittivity_that_each_adds": [0.01, 0.08, 0.0, 0.42, 0.02, 0.01, 0.22, 0.39, 0.08, 0.07, 0.87, 0.27, 0.2, 0.06, 0.11, 0.06, 0.01, 0.03, 0.16, 0.06, 0.06, 0.02, 0.11, 0.0, 0.0, 1.05, 0.02, 0.0, 0.51, 0.3, 0.51, 0.24, 0.05, 0.48, 0.01, 0.09, 0.02, 0.22, 0.13, 0.0, 0.54, 0.05, 0.25, 0.29, 0.68, 0.05, 0.01, 0.01, 0.34, 0.45, 0.04, 0.01, 0.21, 0.01, 0.1, 0.19, 0.05, 0.13, 0.1, 0.03, 0.0, 0.01, 0.01, 0.0, 0.2, 0.06, 0.01, 0.05, 0.06, 0.09, 0.02, 0.01, 0.02, 0.01, 0.01], "other_optical_frequencies_cm-1": [], "highest_polar_longitudinal_frequency_cm-1": 650}, "ground_state": {"method": "r²SCAN+U", "program": "dft", "energy_above_hull_meV_per_atom": 33, "magnetic_order": "ferrimagnetic", "kind_of_order_is_decided_in_this_method": false}, "notes_on_the_results": {"notes": ["Of the 11.1 that the ions add to the mean permittivity, 1.05 comes from the vibration at 178 cm⁻¹ (kinetic energy 49% Fe, 35% O and 15% Lu). The lowest vibration that adds 0.1 or more is at 71 cm⁻¹ (66% Fe, 22% O and 10% Ba), and adds 0.42. The polar vibrations' mean frequency, weighted by what each adds and taken over inverse squares, is 151 cm⁻¹.", "The lowest optical vibration's kinetic energy is 43% Ba, 29% Fe, 15% Lu and 13% O, and the highest one's 86% O and 13% Fe.", "For comparison, the crystal was relaxed again and calculated wholly in PBEsol, with a U of 3.5 eV on Fe. Its volume there is 1.9% smaller. Its gap on the k-mesh is then 1.45 eV. That gives a mean electronic permittivity of 5.49 and a static one of 16.3, with the lowest vibration at 61 cm⁻¹. That relaxation, and any run in PBEsol with phonons or Berry phases, count in this record's times, but not in its values.", "The remaining notes are on the crystal's structure and ground state.", "The crystal's relaxation began in space group I-4 with 13 atoms in the primitive cell, and didn't keep that symmetry.", "The lowest calculated mixture of competing phases rests on the fitted energy of Fe, with which that metal's compounds are usually off by 0.1 eV for each of its atoms, and seldom by over 0.3. Alloys and other metal-rich compounds of Fe are left out in r²SCAN+U, and one of them might lower the mixture.", "The magnetic order is undecided, since the runs disagree on how the lowest states rank.", "Against the structure on which the magnetic orders were first compared, the lowest one's relaxation strains the crystal by up to 2.7% and shifts atoms by up to 0.19 Å."]}, "run_times": {"this_property": ["r²SCAN+U finite-difference Γ-point phonons with their ground state (26 atoms, 36 k-points, spin-polarised): 61 min on 16 vCPUs (Intel Xeon).", "r²SCAN+U single point with Berry-phase polarisation, 79 runs (26 atoms, 100 k-points, spin-polarised): 52 s to 3.9 min each on 16 vCPUs, summing to 3.0 h.", "HSE06 single point (26 atoms, 16 k-points, spin-polarised): 12 min on 16 vCPUs (Intel Xeon).", "HSE06 DFPT permittivity and Born charges with their ground state (26 atoms, 16 k-points, further k-points of its own for the field's response, spin-polarised): 31 min on 32 vCPUs (Intel Xeon).", "PBEsol+U single point, 2 runs (26 atoms, 24 k-points, spin-polarised): 66 s to 1.9 min each on 4 vCPUs (Intel Xeon).", "PBEsol+U single point (26 atoms, 108 k-points, spin-polarised): 79 s on 16 vCPUs (Intel Xeon).", "PBEsol+U search for the lowest filling of the orbitals (26 atoms, 8 k-points, spin-polarised, light settings): 5.3 min on 4 vCPUs (Intel Xeon).", "PBEsol+U relaxation (26 atoms, 24 k-points, spin-polarised, 9 steps): 63 s on 16 vCPUs (Intel Xeon).", "PBEsol+U single point with band energies, 3 runs (26 atoms, 108 k-points, spin-polarised): from 86 s (bands at 55 k-points) to 1.8 min (bands at 90 k-points) on 16 vCPUs (Intel Xeon), summing to 4.8 min.", "PBEsol+U DFPT Γ-point phonons, permittivity and Born charges with their ground state (26 atoms, 54 k-points, further k-points of its own for the field's response, spin-polarised): 53 min on 16 vCPUs (Intel Xeon).", "Together these used 100 vCPU-hours."]}}